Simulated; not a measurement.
{"formula": "Na3YF7", "space_group": "Cm", "property": "relaxed structure and formation energy", "method": {"name": "r²SCAN", "program": "dft", "known_error": "On oxides and halides in our tests, it missed measured formation enthalpies by 0.07 eV per atom and volumes by 1% on average. Its competing phases and elements may have used any of our builds. Put on one zero, their energies agreed within 0.13 meV per atom in nine of ten, but about one magnetic run in fifty ended in another state."}, "notes": ["A learned potential took the relaxation's first steps, and DFT finished it. No distortion of lower symmetry was looked for, except any that an order of spins or orbitals brings, so the crystal may be unstable against one.", "The hull is built from a list of measured and predicted phases of these elements, in the same method. Most of those were relaxed by a learned potential and then loosely by DFT, which in a few left the potential's cell as it was.", "In our tests the cohesive energies of 22 transition metals missed by 0.4 eV per atom on average, and a compound carries its elements' errors in proportion.", "A label such as Na1 counts that element's sites, in the structure's order.", "The formation energy is relative to bcc Na, hcp Y (ferromagnetic in r²SCAN, unlike the real metal; the moments lower that metal by about 40 meV per Y atom) and F₂ molecules.", "r²SCAN can give a metal moments that are too large, or that the real one lacks, and can choose the wrong order."], "caution": "Some of these results are doubtful; see the notes after them.", "values": {"formation_energy_eV_per_atom": -3.191, "energy_above_hull_meV_per_atom": 74, "cohesive_energy_eV_per_atom": 4.42, "band_gap_eV": 0.0, "states_at_fermi_level_per_eV_per_atom": 0.07, "unenhanced_sommerfeld_coefficient_mJ_per_K2_per_mol_of_atoms": 0.15, "density_g_per_cm3": 3.22, "volume_Å3_per_atom": 13.64, "magnetic_order": "ferromagnetic", "kind_of_order_is_decided_in_this_method": false, "net_moment_μB_per_formula_unit": 1.0, "dimensions_of_bonding": 3, "is_polar": true, "nearest_neighbours_Å": {"Y–F": 2.16, "Na–F": 2.24}, "neighbours": {"Na1 and Na2": "7 F at 2.24 to 2.49 Å", "Y": "7 F at 2.16 to 2.27 Å", "F1, F2, F3, F4 and F5": "1 Y at 2.16 to 2.27 Å and 3 Na at 2.24 to 2.49 Å"}, "shortest_distances_of_other_pairs_Å": {"Na–Na": 3.47, "Na–Y": 3.49}, "lowest_mixture_of_other_formulas": [{"formula": "NaYF4", "space_group": "P3", "share_of_atoms": 0.545, "formation_energy_eV_per_atom": -4.011, "structure_is_from": "the Materials Project"}, {"formula": "NaF", "space_group": "Fm-3m", "share_of_atoms": 0.364, "formation_energy_eV_per_atom": -2.951, "structure_is_from": "the Materials Project"}, {"formula": "F2", "space_group": "C2/c", "share_of_atoms": 0.091, "formation_energy_eV_per_atom": -0.048, "structure_is_from": "the Materials Project"}], "energy_above_that_mixture_meV_per_atom": 74}, "structure": {"cell": {"a": 8.12, "b": 7.847, "c": 6.205, "beta": 130.63}, "sites": [["Na", "2a", 0, 0, 0], ["Na", "4b", 0.0036, 0.278, 0.5675], ["Y", "2a", 0.5662, 0, 1.128], ["F", "2a", -0.0997, 0, 0.5261], ["F", "2a", 0.363, 0, 0.2388], ["F", "2a", 0.6762, 0, 0.8888], ["F", "4b", 0.1191, 0.2327, 0.3015], ["F", "4b", 0.3659, 0.2115, 0.8109]], "relaxed_in": "r²SCAN", "before_relaxation": {"source": "a guess, made by putting other elements into another crystal's structure, and relaxing or resizing it with learned potentials", "space_group": "Cm", "cell": {"a": 7.92, "b": 7.78, "c": 6.37, "beta": 127.85}, "sites": [["Na", "2a", 0, 0, 0], ["Na", "4b", 0.0012, 0.2691, 0.5289], ["Y", "2a", 0.4538, 0, 0.9929], ["F", "2a", 0.1019, 0, 0.7019], ["F", "2a", 0.3602, 0, 0.2534], ["F", "2a", 0.6641, 0, 0.8804], ["F", "4b", 0.1313, 0.2787, 0.2651], ["F", "4b", 0.3684, 0.2453, 0.7681]]}}, "notes_on_the_results": {"notes": ["The states at the Fermi level are averaged over about 0.1 eV. Its bands overlap so little that this average may be what gives it most of them, so they and the Sommerfeld coefficient are only rough.", "The crystal's relaxation moved far from the starting structure.", "Through its 7 F, Na1 shares edges with 6 Na and 2 Y, and corners with 2 Na and 3 Y. Through its 7 F, Na2 shares edges with 6 Na and 3 Y, and corners with 2 Na and 1 Y. Through its 7 F, Y shares edges with 8 Na, and corners with 5 Na.", "The magnetic order is undecided, since the lowest states are too close to rank with confidence.", "Any gap is under 0.05 eV, as the valence and conduction bands touch or nearly do. They are at most 0.01 eV apart. The crystal's carriers and moments are those of holes in its anions' p bands. A functional without exact exchange spreads such holes too far, and so can a hybrid on the same symmetric structure. A real crystal would probably trap them, on single anions or in bonds between two, and not be a magnetic metal."]}, "run_times": {"relaxation_and_ground_state": ["The learned potential PET-MAD, first guess at the structure, which DFT may not use (11 atoms): 13 s on 4 vCPUs (Intel Xeon).", "r²SCAN single point, 2 runs (11 atoms): 20 s (192 k-points, light settings) and 21 s (60 k-points, spin-polarised) on 4 vCPUs (Intel Xeon).", "r²SCAN single point, 22 runs (spin-polarised): from 5 s (11 atoms, 192 k-points, light settings) to 44 s (11 atoms, 588 k-points) on 16 vCPUs, summing to 9.1 min.", "r²SCAN relaxation, 2 runs (11 atoms, spin-polarised): 12 s (5×5×5 k-mesh, 2 steps) and 50 s (245 k-points, 13 steps) on 16 vCPUs (Intel Xeon).", "r²SCAN single point with band energies, 4 runs (11 atoms, 588 k-points, spin-polarised): from 23 s (bands at 5 k-points) to 48 s (bands at 259 k-points) on 16 vCPUs (Intel Xeon), summing to 2.0 min.", "Together these used 3.3 vCPU-hours."]}}